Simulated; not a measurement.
{"formula": "K6FeF12", "space_group": "R-3", "property": "electric field gradients and quadrupole couplings", "method": {"name": "r²SCAN+U (U = 2.5 eV on Fe)", "program": "dft", "known_error": "In our tests on 74 crystals, none a known magnet or with a U, 83 quadrupole couplings lay typically 10% from the measured ones, but small ones can be far off, and in four salts with nearly degenerate d orbitals Fe's Mössbauer splittings were mostly 1.6 to 3 times too large."}, "notes": ["The gradients are for atoms at rest. Vzz is the tensor's principal value of largest size. A coupling is the size of eQVzz/h, for the isotope's tabulated quadrupole moment Q (Stone, IAEA, INDC(NDS)-0833, 2021). A site's number counts its element's sites in the structure's order.", "The gradients are those of the magnetic state, whose order, uneven filling of the orbitals or slight distortion can give a site a gradient or an asymmetry that the structure's symmetry forbids. Where it makes a site's atoms differ, the largest is given. An NQR line leaves out the hyperfine field of that order, which would split it.", "The remaining notes are on the crystal's structure and ground state.", "In our tests on five chlorides and bromides, the gap in r²SCAN with a U was up to 1.5 eV too narrow. We have tested no fluoride, whose gap may be several eV too narrow.", "r²SCAN+U can choose the wrong magnetic order, or give one to a crystal that really has none."], "caution": "The crystal's structure or ground state is in some doubt; see the notes after the results.", "values": {"sites": {"K": {"Vzz_1e21_V_per_m2": 1.65, "asymmetry": 0.8, "Vzz_axis": "at 69° to its shortest bond (to F)", "isotope": "39K", "quadrupole_coupling_size_MHz": 2.4, "highest_NQR_line_MHz": 1.32}, "Fe": {"Vzz_1e21_V_per_m2": 1.62, "asymmetry": 0.0}, "F1": {"Vzz_1e21_V_per_m2": 6.22, "asymmetry": 0.1}, "F2": {"Vzz_1e21_V_per_m2": 25.9, "asymmetry": 0.06}}}, "structure": {"cell": {"a": 10.874, "c": 10.202}, "sites": [["K", "18f", 0.0569, 0.4841, 0.327], ["Fe", "3a", 0, 0, 0], ["F", "18f", 0.0355, 0.1648, 0.8944], ["F", "18f", 0.0682, 0.4935, 0.059]], "relaxed_in": "r²SCAN+U (U = 2.5 eV on Fe)", "starting_structure": "a calculated one from the Alexandria database"}, "ground_state": {"method": "r²SCAN+U", "program": "dft", "energy_above_hull_meV_per_atom": 45, "magnetic_order": "ferrimagnetic", "kind_of_order_is_decided_in_this_method": false}, "notes_on_the_results": {"notes": ["The remaining notes are on the crystal's structure and ground state.", "The magnetic order is undecided, since the lowest states are too close to rank with confidence."]}, "run_times": {"this_property": ["r²SCAN+U single point with electric field gradients (19 atoms, 128 k-points, spin-polarised): 89 s on 4 vCPUs (Intel Xeon)."]}}